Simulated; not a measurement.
{"material": "amorphous Al₀.₈Si₀.₂O₀.₉₇N₀.₄₂ on GaN", "family": "amorphous insulators on GaN and silicon carbide", "design": {"channel": "GaN", "host": "Al", "guest": "Si", "share": 0.2, "nitrogen": 0.3}, "what": "band alignment of amorphous Al₀.₈Si₀.₂O₀.₉₇N₀.₄₂ on GaN(0001)", "method": "The line-up is the mean of 10 stacks in r²SCAN, and the insulator's edges are the median of 6 vibrating cells in dielectric-dependent PBE0. All were quenched with the learned potential PET-MAD. The channel's edges are HSE06's, with spin–orbit coupling. The code is our DFT code, but for the channel's lattice and spin–orbit shift and the permittivity, which are VASP's. The interfaces are abrupt, with no interlayer. A stack has a gap if r²SCAN gives it over 0.3 eV at its one k-point. The others are averaged in, and the barriers are unsound if they are the majority. VASP is version 6.6.1, in our patched build r9 for the channel, and our patched build r10 for the permittivity. Stacks and cells of the glass are tested by their structures, with limits of our own, and those that fail are left out of the means. A stack fails if no chain of bonds leads through its insulator, if it holds a molecule of N₂, or if it partly crystallised. A cell of the glass fails for either of the last two reasons, and also counts as partly crystallised if neighbouring cations' bond-order vectors q₆ overlap by over 0.5 on average. One with a bond between two anions is also run in r²SCAN on 2×2×2 k-points, and fails unless it has a gap of at least 0.5 eV there. Any that fail several tests are counted under only one. The method's own check against measurements was made without these tests. PET-MAD gives forces in two ways, as the gradient of its energy and by a quicker direct prediction, which needn't agree with it. The glass alone was quenched with the gradient. The stacks, and the glasses in the method's own check against measurements, were quenched with the direct forces. On average, the middles of the stacks' films are 96% as dense as the glass. The optical permittivity is from r²SCAN in VASP.", "check_against_measurements": {"summary": "Barriers for holes were compared with 18 photoemission values from three groups, mostly of simple oxides on GaN. A change of insulator within one group's values was 0.63 eV off, against 1.03 eV for predicting no change, but among the metal oxides alone it was hardly better than predicting no change. Barriers for electrons failed the same check (1.6 eV off, no better than no change), and oxynitrides, the interface's own dipole and the other properties are unchecked.", "properties": {"barrier for holes": {"bar": "missed, with an error in a change of 0.63 eV, where 0.5 was allowed and predicting no change gives 1.03", "least_change_taken_as_resolved": "0.65 eV"}}, "failed": {"barrier for electrons": "an error in a change of 1.63 eV, against a bar of 0.50 and 1.60 for predicting no change"}}, "known_limit": "Against 12 measured cases on GaN and SiC, ten of this method's conduction edges were within about 0.8 eV, as often high as low. MgO's was about 3 eV too low, and that of an oxide of Al and Ti 1.5 eV too high. So a change in the barrier for electrons between insulators was no better than predicting none.", "caveats": ["By our own rule, a cell is partly crystallised if its cations' strongest Bragg peak is over half a perfect crystal's. Glassy ones have 0.15 to 0.4 of it, and some lie between.", "The hybrid's gaps of these glasses can miss those of real films by about 2 eV either way. Silica's is 9.9 eV against a measured 8.9 (Afanas'ev and Stesmans, 2000), and MgO's barriers on GaN are 2.3 eV for holes and 0.1 for electrons, against a measured 1.2 and 2.8 (Supardan and colleagues, 2019)."], "against_photoemission": "This very pair wasn't compared. In the check's Al₂O₃ on GaN, the insulator's conduction edge over the channel's valence edge is 0.13 eV above the median of 3 series of measurements (whose values span 0.8 eV), and the barrier for holes is within 0.1 eV of the median of 2 series of measurements (whose values span 0.8 eV). Nitrogen moves the valence edge, and this design may miss by another amount.", "percent_of_stacks_with_a_gap": 60.0, "channel_gap_ev": 3.154, "values": {"electron_barrier_ev": 2.515, "hole_barrier_ev": 0.067, "insulator_gap_ev": 5.736, "density_g_cm3": 2.935, "optical_permittivity": 3.067}, "standard_errors_of_sampling": {"electron_barrier_ev": 0.154, "hole_barrier_ev": 0.18, "insulator_gap_ev": 0.104, "density_g_cm3": 0.047, "optical_permittivity": 0.038}, "tests_of_the_structures": {"stacks": {"calculated": 10, "passed": 10}, "cells_of_the_glass": {"calculated": 6, "passed": 6}}, "definitions": "The barrier for holes is the channel's valence edge less the insulator's, and that for electrons is the insulator's conduction edge less the channel's. By our own rule, the glass's valence edge passes over one filled level for every 20 anions, which in oxides usually puts it 0.2 to 0.7 eV under the highest, and with nitrogen can put it further. Its conduction edge passes over up to as many empty levels that are spread over fewer than ten atoms.", "run_times": ["r²SCAN and HSE06 on the channel's crystal in our DFT code (4 atoms): 11 s on 16 vCPUs (Intel Xeon).", "melt and quench of the insulator on the channel with PET-MAD, 10 runs (312 atoms): 1,148 to 1,841 s each on 16 vCPUs (AMD EPYC).", "r²SCAN relaxation of the stack in our DFT code, 10 runs (402 atoms): 343 to 545 s each on 16 vCPUs (AMD EPYC, Intel Xeon).", "melt, quench and vibrations of the glass with PET-MAD, on its energy's gradient, 6 runs (127 atoms): 3,241 to 4,919 s each on 4 vCPUs (AMD EPYC, Intel Xeon).", "r²SCAN relaxation of the glass in our DFT code, 6 runs (127 atoms): 77 to 167 s each on 16 vCPUs (AMD EPYC).", "levels of the glass in our DFT code, once with HSE06 and twice with dielectric-dependent PBE0, 6 runs (127 atoms): 122 to 222 s each on 16 vCPUs (AMD EPYC, Intel Xeon)."]}